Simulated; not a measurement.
{"fragment": "CH2C(N)NH2", "formula": "C2H4N2", "face": "NiSi(111)", "about": "Part of a network of reactions for the thermal atomic layer deposition of NiSi on itself. The slab was cut from the crystal at rev-vdW-DF2's lattice (a = 5.156, b = 3.364, c = 5.600 Å), and is 8.2 Å thick, with its lowest 57% of atoms held and Ni and Si outermost. In rev-vdW-DF2 it had the lowest surface energy, by only 1 to 3%, of 39 endings of 9 low-index faces that aren't polar, each in its smallest cell, at chemical potentials midway between those of the film's equilibria with its two neighbouring solids. In rev-vdW-DF2's tests of this slab with Cl, CO and an adatom, a finer k-mesh than the energies' moved an energy of adsorption by up to 0.01 eV (0.8%), a wider cell (where the site was the same) by 0.009 eV (0.7%), and more held layers by 0.03 eV (2.3%), where the percentages are of those energies' mean size.", "method": "Plane-wave PAW DFT. rev-vdW-DF2 made the structures and vibrations, from starts that learned potentials proposed, and r²SCAN+rVV10, optB88-vdW and RPBE are single points on those structures. optB88-vdW is close kin to rev-vdW-DF2, so their agreement shows little, and RPBE has no dispersion, so it binds large fragments too weakly. A star marks what is adsorbed. Each fragment is alone in its cell on a clean face, where a film that grows is crowded and rough. Energies are electronic, with no zero-point energy unless they say so. The slab is Ni42Si48, with its lowest 51 atoms held, in a cell of 1.16 nm² by 25 Å, with a dipole correction. Its k-mesh is 2×2 shifted for structures and 3×3 shifted for energies, which are extrapolated from a Gaussian smearing of 0.2 eV. Each energy had a search for lower electronic states. rev-vdW-DF2's also tested for a magnet, and the other methods have spin only where it found one. Free molecules and solids were relaxed in rev-vdW-DF2 too, in cells and meshes of their own, and each method has one cutoff for them and the slab. Atoms count as bonded within 1.22 times the sum of their covalent radii plus 0.1 Å, and hollows of different stacking aren't told apart. Wavenumbers are with the slab held still, so by the reduced mass the stretch of a bond to one of its atoms is too low, by up to about half where that atom is much the lighter.", "search": "The learned potential PET-MAD relaxed 112 starts, which were made by docking it at random sites. It then tried 64 changes to the lowest. Another learned potential relaxed 144 more starts. DFT relaxed 3 of the proposed structures.", "known_errors": ["Against 9 binding energies of H, O and small molecules on Ru, Rh and Ir, derived from measurements, the mean absolute error was 0.33 eV (29% of the mean size) in rev-vdW-DF2, 0.49 (43%) in r²SCAN+rVV10, 0.33 (29%) in optB88-vdW and 0.29 (25%) in RPBE. In rev-vdW-DF2, all of them were too strong. RPBE's error is mostly that of NH₃ and two alkanes, which it binds too weakly or not at all. In rev-vdW-DF2, 7 differences between them of over 0.2 eV (0.61 on average) were 25% off, and 100% had the right sign. So rev-vdW-DF2 missed our pass mark (0.2 eV and 25%, with differences under 50% off and 85% right in sign). Trends between faces are barely tested. No measured case had a halogen, a precursor or a large ligand, or was on Mo or a compound.", "A random 75 early fragments were searched again, about three times as hard and from another seed. In rev-vdW-DF2 that found a state over 0.1 eV lower (3% of a mean formation energy) in 6 of them, by at most 0.8 eV. The larger ones among them had had about 50 to 65 starts on PET-MAD, where later ones have 112."], "first_starts_that_became_something_else_on_PET-MAD": {"CH2CN* + NH2*": 4, "cyclo[C(NH2)CH2N]*": 1}, "formation_energy_eV": {"reaction": "2 CH4(g) + 2 NH3(g) → CH2C(N)NH2* + 5 H2(g)", "rev-vdW-DF2": 1.21, "r²SCAN+rVV10": 1.35, "optB88-vdW": 1.14, "RPBE": 2.61, "range": "1.47 eV, 93% of their mean size (0.21 eV without RPBE)", "signs": "agree"}, "in_rev-vdW-DF2": {"bonded": "C to 1 Si; N to 1 Ni and 1 Si", "bonds_to_the_slab_Å": {"C1–Si(s)": [1.97], "N5–Si(s)": [1.75], "N5–Ni(s)": [1.98]}, "own_bonds_Å": {"C1–H2": 1.1, "C1–H3": 1.1, "C1–C4": 1.49, "C4–N5": 1.31, "C4–N6": 1.35, "N6–H7": 1.02, "N6–H8": 1.01}, "bader_charge_e": -1.3, "bader_charges_e": {"C1": -0.57, "H2": 0.02, "H3": 0.05, "C4": 1.08, "N5": -1.57, "N6": -1.14, "H7": 0.41, "H8": 0.41}, "work_function_eV": {"clean": 4.92, "with_it": 4.14}, "d_band_centre_of_the_bonded_atoms_when_clean_eV": -2.02, "largest_move_of_a_slab_atom_Å": 0.27, "poses_and_their_eV_above_it_on_the_structures_mesh": [["C to 1 Si; N to 1 Ni and 1 Si", 0.0], ["C to 1 Si; N to 2 Si", 0.15], ["C to 1 Si; N to 1 Ni and 1 Si; N to 1 Si", 0.57]], "structure_Å": "C1 0.00 0.00 1.79; H2 0.64 0.51 2.53; H3 -0.10 -1.06 2.08; C4 -1.35 0.63 1.67; N5 -2.29 0.13 0.90; N6 -1.56 1.79 2.32; H7 -2.44 2.29 2.16; H8 -0.83 2.24 2.86; Si(s) 0.85 -0.03 0.02; Si(s) -2.27 -1.23 -0.22; Ni(s) -3.75 0.95 -0.16"}, "run_times": ["a search for a fragment's poses with the learned potential PET-MAD (98 atoms): 617 s on 16 vCPUs (AMD EPYC).", "relaxations with a learned potential, and not DFT (98 atoms): 22 s on one shared H100.", "rev-vdW-DF2 relaxation of a slab, 4 runs (90 to 98 atoms): 40 to 250 s each on 16 vCPUs (AMD EPYC, Intel Xeon).", "rev-vdW-DF2 single point on a slab, with a search for lower electronic states, 3 runs (90 to 98 atoms): 27 to 356 s each on 16 vCPUs (AMD EPYC).", "r²SCAN+rVV10 single point on a slab, with a search for lower electronic states, 2 runs (90 to 98 atoms): 126 to 181 s each on 16 vCPUs (AMD EPYC).", "optB88-vdW single point on a slab, with a search for lower electronic states, 2 runs (90 to 98 atoms): 44 to 96 s each on 16 vCPUs (AMD EPYC, Intel Xeon).", "RPBE single point on a slab, with a search for lower electronic states, 2 runs (90 to 98 atoms): 29 to 47 s each on 16 vCPUs (AMD EPYC).", "rev-vdW-DF2 force constants of an adsorbate by finite differences in the DFT code, 2 runs (98 atoms): 397 to 427 s each on 16 vCPUs (AMD EPYC)."]}